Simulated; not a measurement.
{"formula": "Sr2Co(BO3)2", "space_group": "C2/m", "property": "relaxed structure and formation energy", "method": {"name": "r²SCAN+U (U = 2.3 eV on Co)", "program": "dft", "known_error": "On oxides and halides with a U in our tests, it missed measured formation enthalpies by 0.03 eV per atom and volumes by 1% on average. Its competing phases and elements may have used any of our builds. Put on one zero, their energies agreed within 0.13 meV per atom in nine of ten, but about one magnetic run in fifty ended in another state."}, "notes": ["A learned potential took the relaxation's first steps, and DFT finished it. No distortion of lower symmetry was looked for, except any that an order of spins or orbitals brings, so the crystal may be unstable against one.", "The hull is built from a list of measured and predicted phases of these elements, in the same method. Most of those were relaxed by a learned potential and then loosely by DFT, which in a few left the potential's cell as it was.", "The energies of the metals with a U, and of O₂, F₂ and Cl₂, each have a shift that is fitted to measured formation enthalpies.", "A label such as O1 counts that element's sites, in the structure's order.", "The formation energy is relative to fcc Sr (ferromagnetic in r²SCAN, unlike the real metal; the moments lower that metal by about 8 meV per Sr atom), Co's fitted energy, α-rhombohedral B and O₂'s fitted energy.", "Our list of phases has no other structure of this formula, so none was compared.", "Its gap is called direct or indirect in the zone of the magnetic cell, which is twice as large as the crystal's primitive cell and folds its bands.", "In our tests on oxides, the gap in r²SCAN with a U missed measured ones by 0.5 eV on average, and was about as often too wide as too narrow.", "r²SCAN+U can choose the wrong magnetic order, or give one to a crystal that really has none."], "caution": "Some of these results are doubtful; see the notes after them.", "structure": {"cell": {"a": 9.06, "b": 5.142, "c": 6.119, "beta": 118.11}, "sites": [["Sr", "4i", 0.2077, 0, 0.6862], ["Co", "2a", 0, 0, 0], ["B", "4i", 0.4407, 0, 0.2377], ["O", "4i", 0.2721, 0, 0.1599], ["O", "8j", 0.0285, 0.269, 0.2752]], "relaxed_in": "r²SCAN+U (U = 2.3 eV on Co)", "before_relaxation": {"source": "a calculated one from the Open Quantum Materials Database", "space_group": "C2/m", "cell": {"a": 9.032, "b": 5.147, "c": 6.067, "beta": 118.08}, "sites": [["Sr", "4i", 0.2075, 0, 0.6853], ["Co", "2a", 0, 0, 0], ["B", "4i", 0.4411, 0, 0.2388], ["O", "4i", 0.2713, 0, 0.1603], ["O", "8j", 0.03, 0.2686, 0.2772]]}}, "values": {"formation_energy_eV_per_atom": -2.781, "energy_above_hull_meV_per_atom": 0, "band_gap_eV": 3.54, "gap_is_direct": true, "least_direct_gap_eV": 3.54, "density_g_per_cm3": 4.65, "volume_Å3_per_atom": 11.43, "magnetic_order": "antiferromagnetic", "kind_of_order_is_decided_in_this_method": true, "net_moment_μB_per_formula_unit": 0.0, "dimensions_of_bonding": 3, "is_polar": false, "nearest_neighbours_Å": {"B–O": 1.37, "Co–O": 2.1, "Sr–O": 2.58}, "neighbours": {"Sr": "9 O at 2.58 to 2.71 Å", "Co": "6 O (4 at 2.10 and 2 at 2.18 Å) [CoO₆ octahedron, angles 82 to 98°]", "B": "3 O (1 at 1.37 and 2 at 1.39 Å)", "O1": "1 B at 1.37 Å, 1 Co at 2.18 Å (B–O–Co 175°) and 3 Sr (1 at 2.67 and 2 at 2.71 Å)", "O2": "1 B at 1.39 Å, 1 Co at 2.10 Å (B–O–Co 126°) and 3 Sr (1 at 2.58 and 2 at 2.65 Å)"}, "shortest_distances_of_other_pairs_Å": {"Sr–B": 2.99, "Sr–Co": 3.26, "Sr–Sr": 3.36}, "lowest_mixture_of_other_formulas": [{"formula": "Sr3(BO3)2", "space_group": "R-3c", "share_of_atoms": 0.5, "formation_energy_eV_per_atom": -3.178, "structure_is_from": "the Materials Project"}, {"formula": "SrB2O4", "space_group": "P2_1/c", "share_of_atoms": 0.318, "formation_energy_eV_per_atom": -3.008, "structure_is_by_analogy": true}, {"formula": "CoO", "space_group": "P6_3mc", "share_of_atoms": 0.182, "formation_energy_eV_per_atom": -1.233, "structure_is_from": "the Materials Project"}], "energy_above_that_mixture_meV_per_atom": -11}, "measured": ["Measured: band gap 3.5 eV (powder, UV-vis diffuse reflectance)."], "notes_on_the_results": {"notes": ["Through its 9 O, Sr shares faces with 1 Sr and 1 Co, edges with 4 Sr, 3 Co and 3 B, and corners with 6 Sr and 3 B. Through its 6 O, Co shares faces with 2 Sr, edges with 6 Sr, and corners with 6 B. Through its 3 O, B shares edges with 3 Sr, and corners with 3 Sr and 3 Co.", "The SrB₂O₄ in the mixture lies 7 meV per atom below a measured form, which is in space group Pbcn (COD 2004652).", "The CoO in the mixture lies 4 meV per atom below its usual form, which is in space group Fm-3m (COD 1533087).", "Occupations of the d shells' natural orbitals, out of 1 for each spin, with U = 2.3 eV on Co: Co, majority 1.00 × 3, 0.99 × 2 and minority 1.00, 0.99, 0.12, 0.09, 0.04.", "The electrons with a U may settle in several states, and this is the lowest that a search found in this cell. The orbitals with a U have less symmetry than the starting structure, and the atoms were free to follow."]}, "run_times": {"relaxation_and_ground_state": ["r²SCAN+U single point, 12 runs: from 10 s (11 atoms, 100 k-points, light settings) to 26 s (11 atoms, 100 k-points, spin-polarised) on 4 vCPUs (AMD EPYC), summing to 3.5 min.", "r²SCAN+U single point, 6 runs (22 atoms, spin-polarised): from 7 s (40 k-points, light settings) to 26 s (168 k-points) on 16 vCPUs (AMD EPYC), summing to 66 s.", "r²SCAN+U search for the lowest filling of the orbitals, 3 runs (spin-polarised, light settings): from 35 s (22 atoms, 12 k-points) to 65 s (11 atoms, 3×3×3 k-mesh) on 4 vCPUs (AMD EPYC), summing to 2.6 min.", "r²SCAN+U relaxation, 5 runs (11 atoms, spin-polarised): from 9 s (100 k-points, 2 steps) to 24 s (336 k-points, 2 steps) on 16 vCPUs (AMD EPYC), summing to 89 s.", "r²SCAN+U single point with band energies, 2 runs (22 atoms, 168 k-points, spin-polarised): 18 s (bands at 14 k-points) and 31 s (bands at 144 k-points) on 16 vCPUs (AMD EPYC).", "Together these used 79 vCPU-minutes."]}}